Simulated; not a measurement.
{"film": "amorphous SiO₂ with one OH group to six Si", "gas": "H₂S", "bond": "Si–OH", "reaction": "Si–OH + H₂S → Si–SH + H₂O", "method": "Plane-wave PAW DFT in VASP 6.6.1, at Γ, in fixed periodic cells with one molecule and no spin. The learned potential PET-MAD, with D3(BJ), proposed paths from each bond's roomiest sides, chose the bonds that DFT repeats, and chose the optimiser's steps. r²SCAN+rVV10 converged every minimum and saddle on its own forces at 400 eV, and relaxed down both sides of each saddle. Vibrations, and the energies that an outcome or a doubt quotes, are also at those settings. The other energies are single points at those structures, at 600 eV and with harder PAW datasets for most non-metals, in r²SCAN+rVV10, r²SCAN, rev-vdW-DF2 and PBE0-D3(BJ), of which the last three may prefer other structures. The top and the products were also tried as a triplet and with opposed spins, in r²SCAN+rVV10.", "cells": "The film is modelled by 5 periodic cells, with no surface, which were chosen from 12 for a low energy and a wide gap. Each was built from chosen groups, with no dangling bond, by Wooten, Winer and Weaire's bond switching on our own rough springs, at a chosen 2.15 g/cm³, so its chemistry is assumed, and a deposited film has more defects. The learned potential PET-MAD-S 1.6 then relaxed each, with or without a brief anneal, and kept whichever of 60 or more local disturbances lowered it, and r²SCAN+rVV10 relaxed it to zero stress. This record uses 5 of them, with their atoms relaxed again in VASP.", "atoms_in_a_cell": {"Si": 36, "O": 75, "H": 6}, "check_against_measurements": "These reactions missed our check against the literature, which is thin, and covers only H₂O and H₂ at Si–O, Ge–O, Si–Si and Si–N. With zero-point energies, r²SCAN+rVV10's lowest energies of reaction were 0.5 to 1.6 eV under four measured enthalpies, in silica, a sodium silicate and amorphous silicon, with one sign right. That mean error of 1.1 eV, or 530% of their size, misses both our first mark of 35% and the looser 0.3 eV that replaced it. Looking afterwards, we found each measured value between our lowest and typical ones, so these quickly made cells' most strained bonds are probably weaker than those that such measurements see. Only two of three measured orders were right, as H₂ came out harder to free from silicon than from its nitride. Two barriers met their mark of 25% on average, which says little: H₂'s release from silicon was 36% too high, and SiO₂'s typical barrier for H₂O matched a value that a model only extrapolates from the growth of cracks.", "known_errors": "In 14 such reactions of small molecules, all four functionals put the top too low against CCSD(T), by 0.16 to 0.23 eV on average (12 to 18%). So their agreement doesn't bound the error, and a rate may be 10³ to 10⁴ times too high at 25 °C, though tunnelling would raise the true one. Their energies of reaction were 0.03 to 0.05 eV off (4 to 8%). At 26 bonds in films, none of them a sulphide or selenide, our second DFT code agreed in r²SCAN+rVV10 to about 0.01 eV (1 to 2%). So did a 2×2×2 mesh, but for In₂O₃ and silicon's Si–Si, where it was 0.05 to 0.08 eV higher (3 to 13%). The search can miss the molecule's lowest pose near a bond, which leaves a barrier too low. The rest is by the learned potential. In a cell twice as wide, tops moved by 0.05 eV on average (3%) and products by 0.08 eV (13%), mostly down. The choice of random bonds leaves a typical value unsure by about 0.2 eV (11% of a top, and 27% of an energy of reaction), and a lowest value depends on these cells' few most strained bonds. In eight cases of silicon's compounds with no metal, a search with twice the effort moved no lowest or median top or energy of reaction by over 0.07 eV (7% of their mean size).", "definitions": "The molecule H–Y splits across one of the film's bonds M–X, to give M–Y and X–H. Here M is Si, X is O, and Y is the molecule's S. Energies over the free gas include the strain of making room in a cell of fixed volume, which a surface would spare, and which can outweigh the bonds' own energies in a dense film or for a large molecule. The molecule reacts alone, inside the film. A second molecule, a surface, a charge or a radical can lower the barrier greatly. Other reactions, as where H goes to an atom that isn't bonded to M, weren't searched, and may be easier or end lower. These products too may lie lower once they have moved further apart. The top is the path's highest saddle, and the barrier counts from the lowest minimum found before it, which is usually the intact molecule near the bond or bound to M. Its way through the film to that minimum isn't included, and may be the slower step. The potential also proposed other forms of the molecule and of the products near the path's two ends, and the ways between those and the path weren't followed. The energy of reaction is that of the products' lowest form found, with the molecule that leaves taken to the gas. Where the film relaxed lower once the gas was taken away, energies count from that. Rates are for one bond, by harmonic transition-state theory, with no tunnelling or back reaction. Only the molecule, M, X and X's own H vibrate, none more softly than 60 cm⁻¹. A prefactor goes with the barrier as given, and so holds the zero-point term. The rate at 1 bar is the rate once there times the chance that a molecule is there, in equilibrium with an ideal gas, and free energies have each gas at 1 bar. The film needn't last at these temperatures.", "search": "The cells have 30 such bonds. The potential searched 30 at random. At the random ones it found a saddle at 30. Those counts aren't DFT's.", "summary_eV": {"the lowest top over the free gas": {"r²SCAN+rVV10": 1.23, "r²SCAN": 1.57, "rev-vdW-DF2": 1.2, "PBE0-D3(BJ)": 1.24}, "the barrier at the bond with the lowest top": {"r²SCAN+rVV10": 1.66, "r²SCAN": 1.68, "rev-vdW-DF2": 1.53, "PBE0-D3(BJ)": 1.67}, "the lowest energy of reaction": {"r²SCAN+rVV10": 0.53, "r²SCAN": 0.65, "rev-vdW-DF2": 0.45, "PBE0-D3(BJ)": 0.4}, "a typical top over the free gas": {"r²SCAN+rVV10": 1.5, "r²SCAN": 1.84, "rev-vdW-DF2": 1.35, "PBE0-D3(BJ)": 1.5, "note": "It's over 3 bonds. A doubt at one of them: The path's stretches weren't all joined by saddles' own descents, so it may have a further hump."}, "a typical barrier": {"r²SCAN+rVV10": 1.92, "r²SCAN": 1.94, "rev-vdW-DF2": 1.7, "PBE0-D3(BJ)": 1.92, "note": "It's over 3 bonds. A doubt at one of them: The path's stretches weren't all joined by saddles' own descents, so it may have a further hump."}, "a typical energy of reaction": {"r²SCAN+rVV10": 0.72, "r²SCAN": 0.85, "rev-vdW-DF2": 0.59, "PBE0-D3(BJ)": 0.57, "note": "It's over 3 bonds."}}, "methods_agree_on": {"the sign of the lowest energy of reaction": true, "the sign of a typical energy of reaction": true, "the order of the bonds' tops": false, "the order of their energies of reaction": false}, "bonds": [{"cell": 1, "atoms_M_and_X": [8, 39], "chosen_for": "a low top", "outcome": "The path has 2 saddles. The barrier counts from another minimum of the molecule's, which lies 0.04 eV under the path's start.", "over_the_free_gas_and_the_bare_film_eV": {"before the top": {"r²SCAN+rVV10": -0.42, "r²SCAN": -0.11, "rev-vdW-DF2": -0.33, "PBE0-D3(BJ)": -0.43}, "top": {"r²SCAN+rVV10": 1.23, "r²SCAN": 1.57, "rev-vdW-DF2": 1.2, "PBE0-D3(BJ)": 1.24}, "products": {"r²SCAN+rVV10": 0.84, "r²SCAN": 0.98, "rev-vdW-DF2": 0.76, "PBE0-D3(BJ)": 0.69}}, "barrier_eV": {"r²SCAN+rVV10": 1.66, "r²SCAN": 1.68, "rev-vdW-DF2": 1.53, "PBE0-D3(BJ)": 1.67}, "r²SCAN+rVV10": {"zero-point_energies_to_add_eV": {"before the top": 0.08, "top": 0.05, "products": 0.05}, "top's_imaginary_wavenumber_with_the_rest_of_the_film_held_per_cm": 395, "each_step's_start,_saddle_and_end_over_the_path's_start,_at_the_search's_settings,_eV": [[0.0, 1.58, 1.34], [1.35, 1.38, 0.91]], "bare_film": {"M's_neighbours_Å": "O 1.61, O 1.61, O 1.61, O 1.62", "X's_neighbours_Å": "H 0.97, Si 1.61", "angles_at_X_from_M_degrees": [125], "distances_Å": {"M–X": 1.61}, "Bader_charges": {"M": 3.27, "X": -1.47}, "gap_at_Γ_eV": {"r²SCAN+rVV10": 6.21, "PBE0-D3(BJ)": 8.26}}, "before the top": {"distances_Å": {"M–X": 1.61, "M–Y": 5.02, "Y–H": 1.34, "X–H": 4.54}, "Bader_charges": {"M": 3.27, "X": -1.48, "Y": 0.07, "H": -0.01}, "Y's_neighbours_Å": "H 1.34, H 1.34", "gap_at_Γ_eV": {"r²SCAN+rVV10": 4.87, "PBE0-D3(BJ)": 6.58}}, "top": {"distances_Å": {"M–X": 1.74, "M–Y": 2.66, "Y–H": 1.81, "X–H": 1.08}, "Bader_charges": {"M": 3.2, "X": -1.43, "Y": -0.51, "H": 0.59}, "gap_at_Γ_eV": {"r²SCAN+rVV10": 4.14, "PBE0-D3(BJ)": 5.81}}, "products": {"distances_Å": {"M–Y": 2.09}, "Bader_charges": {"M": 3.14, "Y": -0.67}, "Y's_neighbours_Å": "H 1.34, Si 2.09", "gap_at_Γ_eV": {"r²SCAN+rVV10": 4.8, "PBE0-D3(BJ)": 6.52}}, "atoms_about_M_at_the_top_Å": "Si(M) 0.00 0.00 0.00; O -1.29 -0.04 0.96; O 0.44 -1.46 -0.58; O 1.20 0.33 1.09; O(X) 0.16 1.56 -0.74; H(H) -0.50 1.46 -1.60; H 0.86 2.24 -0.59; S(Y) -1.55 0.10 -2.15; H -0.58 -0.22 -3.02; O 2.44 3.07 -0.37; O 0.21 2.96 -3.29", "rates": {"25 °C": {"log10_prefactor_per_s": 12.8, "log10_rate_once_there_per_s": -15.2, "log10_rate_at_1_bar_per_s": -17.1, "its_range_over_the_methods": [-22.8, -16.6], "free_energy_of_reaction_eV": 0.91}, "400 °C": {"log10_prefactor_per_s": 12.3, "log10_rate_once_there_per_s": -0.1, "log10_rate_at_1_bar_per_s": -5.1, "its_range_over_the_methods": [-7.6, -4.9], "free_energy_of_reaction_eV": 0.92}, "900 °C": {"log10_prefactor_per_s": 12.2, "log10_rate_once_there_per_s": 5.0, "log10_rate_at_1_bar_per_s": -0.9, "its_range_over_the_methods": [-2.3, -0.7], "free_energy_of_reaction_eV": 0.93}}}}, {"cell": 2, "atoms_M_and_X": [24, 42], "chosen_for": "low products", "outcome": "The path has one saddle.", "over_the_free_gas_and_the_bare_film_eV": {"before the top": {"r²SCAN+rVV10": -0.65, "r²SCAN": -0.35, "rev-vdW-DF2": -0.65, "PBE0-D3(BJ)": -0.67}, "top": {"r²SCAN+rVV10": 1.46, "r²SCAN": 1.78, "rev-vdW-DF2": 1.36, "PBE0-D3(BJ)": 1.48}, "products": {"r²SCAN+rVV10": 0.53, "r²SCAN": 0.65, "rev-vdW-DF2": 0.45, "PBE0-D3(BJ)": 0.4}}, "barrier_eV": {"r²SCAN+rVV10": 2.11, "r²SCAN": 2.13, "rev-vdW-DF2": 2.01, "PBE0-D3(BJ)": 2.16}, "r²SCAN+rVV10": {"zero-point_energies_to_add_eV": {"before the top": 0.05, "top": 0.04, "products": 0.04}, "top's_imaginary_wavenumber_with_the_rest_of_the_film_held_per_cm": 424, "bare_film": {"M's_neighbours_Å": "O 1.61, O 1.61, O 1.62, O 1.64", "X's_neighbours_Å": "H 0.97, Si 1.62", "angles_at_X_from_M_degrees": [118], "distances_Å": {"M–X": 1.62}, "Bader_charges": {"M": 3.25, "X": -1.46}, "gap_at_Γ_eV": {"r²SCAN+rVV10": 6.28, "PBE0-D3(BJ)": 8.32}}, "before the top": {"distances_Å": {"M–X": 1.61, "M–Y": 4.7, "Y–H": 1.35, "X–H": 3.03}, "Bader_charges": {"M": 3.25, "X": -1.49, "Y": 0.03, "H": 0.0}, "Y's_neighbours_Å": "H 1.35, H 1.35", "gap_at_Γ_eV": {"r²SCAN+rVV10": 4.86, "PBE0-D3(BJ)": 6.54}}, "top": {"distances_Å": {"M–X": 1.77, "M–Y": 2.58, "Y–H": 1.77, "X–H": 1.1}, "Bader_charges": {"M": 3.15, "X": -1.42, "Y": -0.56, "H": 0.57}, "gap_at_Γ_eV": {"r²SCAN+rVV10": 4.42, "PBE0-D3(BJ)": 6.07}}, "products": {"distances_Å": {"M–Y": 2.12}, "Bader_charges": {"M": 3.12, "Y": -0.72}, "Y's_neighbours_Å": "H 1.35, Si 2.12", "gap_at_Γ_eV": {"r²SCAN+rVV10": 4.95, "PBE0-D3(BJ)": 6.64}}, "atoms_about_M_at_the_top_Å": "Si(M) 0.00 0.00 0.00; O 1.01 -0.23 1.25; O -1.51 -0.58 0.30; O 0.50 -1.24 -1.00; O(X) 0.59 1.16 -1.21; H(H) 0.15 2.10 -0.84; H 0.79 0.90 -2.13; S(Y) -0.63 2.40 0.72; Si 0.00 -1.55 -2.48; Si 0.72 -0.57 2.80; H 0.60 2.64 1.23; O 0.52 -0.34 -3.45; O -2.89 0.93 1.88", "rates": {"25 °C": {"log10_prefactor_per_s": 11.7, "log10_rate_once_there_per_s": -24.1, "log10_rate_at_1_bar_per_s": -24.1, "its_range_over_the_methods": [-26.2, -22.4], "free_energy_of_reaction_eV": 0.6}, "400 °C": {"log10_prefactor_per_s": 11.3, "log10_rate_once_there_per_s": -4.5, "log10_rate_at_1_bar_per_s": -6.7, "its_range_over_the_methods": [-9.1, -6.0], "free_energy_of_reaction_eV": 0.61}, "900 °C": {"log10_prefactor_per_s": 11.2, "log10_rate_once_there_per_s": 2.1, "log10_rate_at_1_bar_per_s": -1.8, "its_range_over_the_methods": [-3.1, -1.3], "free_energy_of_reaction_eV": 0.61}}}}, {"cell": 3, "atoms_M_and_X": [1, 40], "chosen_for": "being typical", "outcome": "The path has 2 saddles. The barrier counts from another minimum of the molecule's, which lies 0.89 eV under the path's start.", "over_the_free_gas_and_the_bare_film_eV": {"before the top": {"r²SCAN+rVV10": -0.51, "r²SCAN": -0.18, "rev-vdW-DF2": -0.47, "PBE0-D3(BJ)": -0.5}, "top": {"r²SCAN+rVV10": 1.41, "r²SCAN": 1.74, "rev-vdW-DF2": 1.3, "PBE0-D3(BJ)": 1.36}, "products": {"r²SCAN+rVV10": 0.69, "r²SCAN": 0.83, "rev-vdW-DF2": 0.61, "PBE0-D3(BJ)": 0.55}}, "barrier_eV": {"r²SCAN+rVV10": 1.91, "r²SCAN": 1.93, "rev-vdW-DF2": 1.77, "PBE0-D3(BJ)": 1.86}, "r²SCAN+rVV10": {"zero-point_energies_to_add_eV": {"before the top": 0.08, "top": 0.15, "products": 0.03}, "top's_imaginary_wavenumber_with_the_rest_of_the_film_held_per_cm": 130, "each_step's_start,_saddle_and_end_over_the_path's_start,_at_the_search's_settings,_eV": [[0.0, 1.02, 0.89], [0.89, 1.04, 0.05]], "bare_film": {"M's_neighbours_Å": "O 1.62, O 1.62, O 1.63, O 1.64", "X's_neighbours_Å": "H 0.97, Si 1.62", "angles_at_X_from_M_degrees": [114], "distances_Å": {"M–X": 1.62}, "Bader_charges": {"M": 3.25, "X": -1.46}, "gap_at_Γ_eV": {"r²SCAN+rVV10": 6.12, "PBE0-D3(BJ)": 8.18}}, "before the top": {"distances_Å": {"M–X": 1.63, "M–Y": 4.01, "Y–H": 1.34, "X–H": 3.85}, "Bader_charges": {"M": 3.25, "X": -1.47, "Y": 0.0, "H": 0.0}, "Y's_neighbours_Å": "H 1.34, H 1.35", "gap_at_Γ_eV": {"r²SCAN+rVV10": 4.83, "PBE0-D3(BJ)": 6.54}}, "top": {"distances_Å": {"M–X": 2.3, "M–Y": 2.18, "Y–H": 2.39, "X–H": 0.97}, "Bader_charges": {"M": 3.09, "X": -1.29, "Y": -0.58, "H": 0.62}, "gap_at_Γ_eV": {"r²SCAN+rVV10": 4.05, "PBE0-D3(BJ)": 5.79}}, "products": {"distances_Å": {"M–Y": 2.11}, "Bader_charges": {"M": 3.13, "Y": -0.66}, "Y's_neighbours_Å": "H 1.34, Si 2.11", "gap_at_Γ_eV": {"r²SCAN+rVV10": 4.83, "PBE0-D3(BJ)": 6.53}}, "atoms_about_M_at_the_top_Å": "Si(M) 0.00 0.00 0.00; O -0.11 1.24 -1.08; O 1.06 0.15 1.25; O 0.87 -1.07 -0.95; S(Y) -1.76 0.63 1.13; O(X) -1.41 -1.81 -0.22; H(H) -1.99 -1.68 0.55; H -2.62 0.50 0.11; H -0.83 -2.58 0.01; Si 0.83 -1.31 -2.55; O 0.13 1.58 3.23; O -0.54 -2.07 -2.96; O 0.02 -3.75 0.88; O -2.61 3.46 0.86; O -2.44 -2.04 3.10; O -4.19 -1.48 1.21; H -3.82 -2.15 -1.77; Si -3.89 -1.36 2.80; Si -4.80 -2.59 0.20", "rates": {"25 °C": {"log10_prefactor_per_s": 10.9, "log10_rate_once_there_per_s": -21.5, "log10_rate_at_1_bar_per_s": -22.0, "its_range_over_the_methods": [-27.6, -20.0], "free_energy_of_reaction_eV": 0.75}, "400 °C": {"log10_prefactor_per_s": 11.5, "log10_rate_once_there_per_s": -2.9, "log10_rate_at_1_bar_per_s": -7.2, "its_range_over_the_methods": [-9.8, -6.4], "free_energy_of_reaction_eV": 0.73}, "900 °C": {"log10_prefactor_per_s": 11.6, "log10_rate_once_there_per_s": 3.4, "log10_rate_at_1_bar_per_s": -2.1, "its_range_over_the_methods": [-3.5, -1.6], "free_energy_of_reaction_eV": 0.71}}}}, {"cell": 3, "atoms_M_and_X": [11, 38], "chosen_for": "being typical", "outcome": "The path has 2 saddles.", "over_the_free_gas_and_the_bare_film_eV": {"before the top": {"r²SCAN+rVV10": -0.27, "r²SCAN": 0.07, "rev-vdW-DF2": -0.16, "PBE0-D3(BJ)": -0.27}, "top": {"r²SCAN+rVV10": 1.56, "r²SCAN": 1.92, "rev-vdW-DF2": 1.34, "PBE0-D3(BJ)": 1.55}, "products": {"r²SCAN+rVV10": 0.78, "r²SCAN": 0.92, "rev-vdW-DF2": 0.53, "PBE0-D3(BJ)": 0.64}}, "barrier_eV": {"r²SCAN+rVV10": 1.83, "r²SCAN": 1.84, "rev-vdW-DF2": 1.5, "PBE0-D3(BJ)": 1.82}, "r²SCAN+rVV10": {"zero-point_energies_to_add_eV": {"before the top": 0.09, "top": 0.15, "products": 0.03}, "top's_imaginary_wavenumber_with_the_rest_of_the_film_held_per_cm": 55, "each_step's_start,_saddle_and_end_over_the_path's_start,_at_the_search's_settings,_eV": [[0.0, 1.55, 1.53], [1.52, 1.83, 0.97]], "bare_film": {"M's_neighbours_Å": "O 1.61, O 1.61, O 1.62, O 1.63", "X's_neighbours_Å": "H 0.97, Si 1.61", "angles_at_X_from_M_degrees": [117], "distances_Å": {"M–X": 1.61}, "Bader_charges": {"M": 3.26, "X": -1.47}, "gap_at_Γ_eV": {"r²SCAN+rVV10": 6.12, "PBE0-D3(BJ)": 8.18}}, "before the top": {"distances_Å": {"M–X": 1.61, "M–Y": 3.62, "Y–H": 1.34, "X–H": 2.44}, "Bader_charges": {"M": 3.26, "X": -1.48, "Y": 0.1, "H": -0.01}, "Y's_neighbours_Å": "H 1.34, H 1.34", "gap_at_Γ_eV": {"r²SCAN+rVV10": 4.22, "PBE0-D3(BJ)": 5.91}}, "top": {"distances_Å": {"M–X": 2.24, "M–Y": 2.17, "Y–H": 2.36, "X–H": 0.97}, "Bader_charges": {"M": 3.12, "X": -1.29, "Y": -0.55, "H": 0.62}, "gap_at_Γ_eV": {"r²SCAN+rVV10": 4.16, "PBE0-D3(BJ)": 5.88}}, "products": {"distances_Å": {"M–Y": 2.11}, "Bader_charges": {"M": 3.13, "Y": -0.64}, "Y's_neighbours_Å": "H 1.35, Si 2.11", "gap_at_Γ_eV": {"r²SCAN+rVV10": 4.73, "PBE0-D3(BJ)": 6.46}}, "atoms_about_M_at_the_top_Å": "Si(M) 0.00 0.00 0.00; O 0.16 -0.99 -1.28; O 1.36 0.76 0.52; O -0.67 1.36 -0.70; S(Y) 0.12 -1.21 1.80; O(X) -2.14 -0.65 0.22; H(H) -2.10 -1.24 0.99; H -2.66 0.11 0.55; H -0.58 -2.28 1.37; O -3.41 1.67 0.82; O -3.84 0.53 -1.51; O -4.14 -1.90 2.29", "rates": {"25 °C": {"log10_prefactor_per_s": 11.3, "log10_rate_once_there_per_s": -19.7, "log10_rate_at_1_bar_per_s": -24.2, "its_range_over_the_methods": [-30.1, -20.4], "free_energy_of_reaction_eV": 0.83}, "400 °C": {"log10_prefactor_per_s": 11.8, "log10_rate_once_there_per_s": -1.9, "log10_rate_at_1_bar_per_s": -8.1, "its_range_over_the_methods": [-10.7, -6.4], "free_energy_of_reaction_eV": 0.83}, "900 °C": {"log10_prefactor_per_s": 12.0, "log10_rate_once_there_per_s": 4.1, "log10_rate_at_1_bar_per_s": -2.4, "its_range_over_the_methods": [-3.9, -1.4], "free_energy_of_reaction_eV": 0.81}}}, "doubts": ["Some of these results are doubtful; see the notes after them."], "notes_on_the_results": {"doubts": ["The path's stretches weren't all joined by saddles' own descents, so it may have a further hump."]}}, {"cell": 3, "atoms_M_and_X": [32, 39], "chosen_for": "being typical", "outcome": "The path has one saddle.", "over_the_free_gas_and_the_bare_film_eV": {"before the top": {"r²SCAN+rVV10": -0.5, "r²SCAN": -0.18, "rev-vdW-DF2": -0.43, "PBE0-D3(BJ)": -0.49}, "top": {"r²SCAN+rVV10": 1.53, "r²SCAN": 1.86, "rev-vdW-DF2": 1.42, "PBE0-D3(BJ)": 1.57}, "products": {"r²SCAN+rVV10": 0.68, "r²SCAN": 0.81, "rev-vdW-DF2": 0.64, "PBE0-D3(BJ)": 0.53}}, "barrier_eV": {"r²SCAN+rVV10": 2.03, "r²SCAN": 2.04, "rev-vdW-DF2": 1.85, "PBE0-D3(BJ)": 2.06}, "r²SCAN+rVV10": {"zero-point_energies_to_add_eV": {"before the top": 0.07, "top": 0.01, "products": 0.05}, "top's_imaginary_wavenumber_with_the_rest_of_the_film_held_per_cm": 914, "bare_film": {"M's_neighbours_Å": "O 1.61, O 1.62, O 1.63, O 1.64", "X's_neighbours_Å": "H 0.97, Si 1.61", "angles_at_X_from_M_degrees": [120], "distances_Å": {"M–X": 1.61}, "Bader_charges": {"M": 3.26, "X": -1.46}, "gap_at_Γ_eV": {"r²SCAN+rVV10": 6.12, "PBE0-D3(BJ)": 8.18}}, "before the top": {"distances_Å": {"M–X": 1.6, "M–Y": 4.06, "Y–H": 1.34, "X–H": 3.21}, "Bader_charges": {"M": 3.26, "X": -1.47, "Y": 0.01, "H": 0.01}, "Y's_neighbours_Å": "H 1.34, H 1.35", "gap_at_Γ_eV": {"r²SCAN+rVV10": 4.89, "PBE0-D3(BJ)": 6.6}}, "top": {"distances_Å": {"M–X": 1.88, "M–Y": 2.34, "Y–H": 1.52, "X–H": 1.35}, "Bader_charges": {"M": 3.16, "X": -1.33, "Y": -0.42, "H": 0.39}, "gap_at_Γ_eV": {"r²SCAN+rVV10": 5.23, "PBE0-D3(BJ)": 7.04}}, "products": {"distances_Å": {"M–Y": 2.09}, "Bader_charges": {"M": 3.14, "Y": -0.68}, "Y's_neighbours_Å": "H 1.35, Si 2.09", "gap_at_Γ_eV": {"r²SCAN+rVV10": 4.91, "PBE0-D3(BJ)": 6.62}}, "atoms_about_M_at_the_top_Å": "Si(M) 0.00 0.00 0.00; O -1.62 -0.05 0.36; O 0.87 -1.33 0.46; O 0.42 1.10 1.18; O(X) -0.35 -0.78 -1.67; H(H) 0.19 0.35 -2.18; S(Y) 0.99 1.47 -1.52; H 0.21 -1.55 -1.86; H 0.00 2.36 -1.38; Si -2.87 -0.98 -0.07; O -3.26 -0.82 -1.62; O 2.12 -0.90 -3.56; O -0.15 -1.74 -4.51; O 0.60 0.76 -4.87; Si 1.09 -0.76 -4.81", "rates": {"25 °C": {"log10_prefactor_per_s": 13.3, "log10_rate_once_there_per_s": -21.0, "log10_rate_at_1_bar_per_s": -21.5, "its_range_over_the_methods": [-26.9, -19.5], "free_energy_of_reaction_eV": 0.76}, "400 °C": {"log10_prefactor_per_s": 12.8, "log10_rate_once_there_per_s": -2.4, "log10_rate_at_1_bar_per_s": -6.8, "its_range_over_the_methods": [-9.3, -6.0], "free_energy_of_reaction_eV": 0.78}, "900 °C": {"log10_prefactor_per_s": 12.7, "log10_rate_once_there_per_s": 4.0, "log10_rate_at_1_bar_per_s": -1.6, "its_range_over_the_methods": [-3.1, -1.2], "free_energy_of_reaction_eV": 0.8}}}}, {"cell": 4, "atoms_M_and_X": [7, 39], "chosen_for": "a low top", "outcome": "The path has 2 saddles. The barrier counts from another minimum of the molecule's, which lies 0.04 eV under the path's start.", "over_the_free_gas_and_the_bare_film_eV": {"before the top": {"r²SCAN+rVV10": -0.47, "r²SCAN": -0.18, "rev-vdW-DF2": -0.46, "PBE0-D3(BJ)": -0.49}, "top": {"r²SCAN+rVV10": 1.24, "r²SCAN": 1.54, "rev-vdW-DF2": 1.17, "PBE0-D3(BJ)": 1.23}, "products": {"r²SCAN+rVV10": 0.63, "r²SCAN": 0.77, "rev-vdW-DF2": 0.57, "PBE0-D3(BJ)": 0.49}}, "barrier_eV": {"r²SCAN+rVV10": 1.71, "r²SCAN": 1.73, "rev-vdW-DF2": 1.64, "PBE0-D3(BJ)": 1.71}, "r²SCAN+rVV10": {"zero-point_energies_to_add_eV": {"before the top": 0.03, "top": 0.03, "products": 0.04}, "top's_imaginary_wavenumber_with_the_rest_of_the_film_held_per_cm": 399, "each_step's_start,_saddle_and_end_over_the_path's_start,_at_the_search's_settings,_eV": [[0.0, 1.64, 1.48], [1.48, 1.48, 0.85]], "bare_film": {"M's_neighbours_Å": "O 1.61, O 1.62, O 1.62, O 1.64", "X's_neighbours_Å": "H 0.97, Si 1.61", "angles_at_X_from_M_degrees": [119], "distances_Å": {"M–X": 1.61}, "Bader_charges": {"M": 3.26, "X": -1.46}, "gap_at_Γ_eV": {"r²SCAN+rVV10": 6.03, "PBE0-D3(BJ)": 8.08}}, "before the top": {"distances_Å": {"M–X": 1.62, "M–Y": 4.08, "Y–H": 1.34, "X–H": 3.52}, "Bader_charges": {"M": 3.26, "X": -1.45, "Y": 0.04, "H": -0.02}, "Y's_neighbours_Å": "H 1.34, H 1.34", "gap_at_Γ_eV": {"r²SCAN+rVV10": 4.38, "PBE0-D3(BJ)": 6.07}}, "top": {"distances_Å": {"M–X": 1.78, "M–Y": 2.46, "Y–H": 1.82, "X–H": 1.09}, "Bader_charges": {"M": 3.19, "X": -1.42, "Y": -0.49, "H": 0.58}, "gap_at_Γ_eV": {"r²SCAN+rVV10": 4.41, "PBE0-D3(BJ)": 6.07}}, "products": {"distances_Å": {"M–Y": 2.1}, "Bader_charges": {"M": 3.13, "Y": -0.64}, "Y's_neighbours_Å": "H 1.35, Si 2.10", "gap_at_Γ_eV": {"r²SCAN+rVV10": 5.02, "PBE0-D3(BJ)": 6.72}}, "atoms_about_M_at_the_top_Å": "Si(M) 0.00 0.00 0.00; O -1.53 -0.52 0.16; O 0.43 1.56 0.24; O 0.61 -0.57 1.48; O(X) 1.16 -0.96 -0.94; H(H) 0.84 -0.62 -1.92; H 2.10 -1.05 -0.64; S(Y) -0.58 0.43 -2.35; H 0.30 1.43 -2.57; Si 1.80 -1.57 1.88; O 3.06 -1.13 0.91; O 2.31 -0.67 -4.25", "rates": {"25 °C": {"log10_prefactor_per_s": 11.0, "log10_rate_once_there_per_s": -17.9, "log10_rate_at_1_bar_per_s": -18.0, "its_range_over_the_methods": [-21.9, -16.7], "free_energy_of_reaction_eV": 0.7}, "400 °C": {"log10_prefactor_per_s": 10.6, "log10_rate_once_there_per_s": -2.2, "log10_rate_at_1_bar_per_s": -4.8, "its_range_over_the_methods": [-7.0, -4.3], "free_energy_of_reaction_eV": 0.69}, "900 °C": {"log10_prefactor_per_s": 10.5, "log10_rate_once_there_per_s": 3.1, "log10_rate_at_1_bar_per_s": -0.5, "its_range_over_the_methods": [-1.8, -0.2], "free_energy_of_reaction_eV": 0.68}}}}], "run_times": ["r²SCAN+rVV10 relaxation of the film alone, in VASP, 5 runs (117 atoms): 204 to 357 s each on 16 vCPUs (AMD EPYC, Intel Xeon).", "a search for the reaction's paths with the learned potential PET-MAD and D3(BJ), 5 runs (120 atoms): 1,569 to 3,070 s each on 8 vCPUs (AMD EPYC).", "r²SCAN+rVV10 search for the saddle and its two sides, in VASP, with the learned potential PET-MAD choosing the steps, 6 runs (120 atoms): 2,394 to 5,348 s each on 16 vCPUs (AMD EPYC, Intel Xeon).", "r²SCAN+rVV10 relaxation of the products, in VASP, with the learned potential PET-MAD choosing the steps, 12 runs (117 atoms): 174 to 778 s each on 16 vCPUs (AMD EPYC, Intel Xeon).", "single points in r²SCAN+rVV10, then rev-vdW-DF2, then r²SCAN, then PBE0-D3(BJ), in VASP, 24 runs (3 to 120 atoms): 158 to 2,427 s each on 16 vCPUs (AMD EPYC, Intel Xeon).", "r²SCAN+rVV10 vibrations of the reacting atoms, by finite differences, in VASP, 24 runs (117 to 120 atoms): 795 to 3,739 s each on 16 vCPUs (AMD EPYC, Intel Xeon).", "r²SCAN+rVV10 single points with no spin, opposed spins and as a triplet, in VASP, 12 runs (117 to 120 atoms): 434 to 1,259 s each on 16 vCPUs (AMD EPYC, Intel Xeon).", "r²SCAN+rVV10 relaxation of the film once the gas is taken out, in VASP, with the learned potential PET-MAD choosing the steps, 6 runs (117 atoms): 257 to 495 s each on 16 vCPUs (AMD EPYC, Intel Xeon).", "r²SCAN+rVV10 relaxation and vibrations of the free gas, in VASP, 2 runs (3 atoms): 383 to 507 s each on 16 vCPUs (AMD EPYC, Intel Xeon)."]}